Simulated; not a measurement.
{"formula": "La3Ru2Zn9", "space_group": "Immm", "property": "electric field gradients and quadrupole couplings", "method": {"name": "r²SCAN", "program": "dft", "known_error": "In our tests on 74 crystals, 83 quadrupole couplings of various elements lay typically 10% from the measured ones, and within 25% four times in five, though small ones can be far off."}, "notes": ["The gradients are for atoms at rest. Vzz is the tensor's principal value of largest size. A coupling is the size of eQVzz/h, for the isotope's tabulated quadrupole moment Q (Stone, IAEA, INDC(NDS)-0833, 2021). A site's number counts its element's sites in the structure's order."], "caution": "Some of these results are doubtful; see the notes after them.", "values": {"sites": {"La1": {"Vzz_1e21_V_per_m2": -9.57, "asymmetry": 0.97, "isotope": "139La", "quadrupole_coupling_size_MHz": 47.6, "highest_NQR_line_MHz": 9.17}, "La2": {"Vzz_1e21_V_per_m2": 6.18, "asymmetry": 0.53, "Vzz_axis": "along c", "isotope": "139La", "quadrupole_coupling_size_MHz": 30.8, "highest_NQR_line_MHz": 6.41}, "Ru": {"Vzz_1e21_V_per_m2": -3.95, "asymmetry": 0.71, "isotope": "101Ru", "quadrupole_coupling_size_MHz": 43.9, "highest_NQR_line_MHz": 12.2}, "Zn1": {"Vzz_1e21_V_per_m2": 4.99, "asymmetry": 0.81, "isotope": "67Zn", "quadrupole_coupling_size_MHz": 14.7, "highest_NQR_line_MHz": 4.02}, "Zn2": {"Vzz_1e21_V_per_m2": 5.12, "asymmetry": 0.91, "isotope": "67Zn", "quadrupole_coupling_size_MHz": 15.1, "highest_NQR_line_MHz": 4.05}, "Zn3": {"Vzz_1e21_V_per_m2": -3.99, "asymmetry": 0.71, "isotope": "67Zn", "quadrupole_coupling_size_MHz": 11.8, "highest_NQR_line_MHz": 3.27}}}, "structure": {"cell": {"a": 4.44, "b": 9.652, "c": 12.299}, "sites": [["La", "2a", 0, 0, 0], ["La", "4i", 0, 0, 0.3027], ["Ru", "4h", 0, 0.1634, 0.5], ["Zn", "2d", 0.5, 0, 0.5], ["Zn", "8l", 0, 0.2828, 0.1163], ["Zn", "8l", 0, 0.3465, 0.3453]], "relaxed_in": "r²SCAN", "starting_structure": "a calculated one from the Alexandria database"}, "ground_state": {"method": "r²SCAN", "program": "dft", "energy_above_hull_meV_per_atom": 52, "magnetic_order": "none"}, "notes_on_the_results": {"notes": ["At Ru, Zn1, Zn2 and Zn3, a coarser mesh of k-points may change the gradient by up to a quarter, or by 0.04 × 10²¹ V/m² where it is small.", "Where the asymmetry is near 1, Vzz's sign and axis say little."]}, "run_times": {"this_property": ["r²SCAN single point with electric field gradients, 2 runs (14 atoms): 15 s (375 k-points) and 25 s (768 k-points) on 16 vCPUs (AMD EPYC)."]}}